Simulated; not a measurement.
{"formula": "NaTiCl2F2", "space_group": "C2/c", "property": "magnetic ground state among collinear orders", "method": {"name": "r²SCAN+U (U = 1.4 eV on Ti)", "program": "dft", "known_error": "On oxides and halides with a U in our tests, it told rightly whether a magnet has a net moment or is an antiferromagnet in 158 of 184, missed measured ordered moments by 0.3 μB on average, and gave an order to 10 of 11 that really have none. Its competing phases and elements may have used any of our builds. Put on one zero, their energies agreed within 0.13 meV per atom in nine of ten, but about one magnetic run in fifty ended in another state."}, "notes": ["The moments are spins alone, and a site's is that within a sphere whose radius is about 0.4 of its atom's shortest bond.", "In our tests on five chlorides and bromides, the gap in r²SCAN with a U was up to 1.5 eV too narrow. We have tested no fluoride, whose gap may be several eV too narrow.", "A U can give moments to a compound with one d electron that really has none, as it does the metal SrVO₃, and VO₂, whose ions really pair."], "caution": "Some of these results are doubtful; see the notes after them.", "structure": {"cell": {"a": 11.839, "b": 5.925, "c": 6.746, "beta": 91.6}, "sites": [["Na", "4e", 0, 0.0893, 0.25], ["Ti", "4c", 0.25, 0.25, 0], ["Cl", "8f", 0.1715, 0.4248, 0.3039], ["F", "8f", 0.11, 0.1026, 0.9711]], "relaxed_in": "r²SCAN+U (U = 1.4 eV on Ti)", "starting_structure": "a calculated one, made by putting other elements into a structure from the Materials Project or the Crystallography Open Database and relaxing it with the learned potential PET-OMat"}, "values": {"magnetic_order": "antiferromagnetic", "kind_of_order_is_decided_in_this_method": false, "net_moment_μB_per_formula_unit": 0.0, "site_moments_μB": {"Ti": [0.66, -0.66]}, "list_of_orders": [{"order": "the ground state's order (spins opposed in all of the Ti–Ti pairs at 4.49 Å, none at 6.62 Å, all at 6.73 Å and none at 6.75 Å)", "energy_meV_per_magnetic_atom": -0.5}, {"order": "spins opposed in all of the Ti–Ti pairs at 4.49 Å, all at 6.62 Å, none at 6.73 Å and none at 6.75 Å", "energy_meV_per_magnetic_atom": -0.5}, {"order": "spins opposed in half of the Ti–Ti pairs at 4.49 Å, half at 6.62 Å, none at 6.73 Å and all at 6.75 Å", "energy_meV_per_magnetic_atom": -0.2}, {"order": "spins opposed in half of the Ti–Ti pairs at 4.49 Å, half at 6.62 Å, all at 6.73 Å and all at 6.75 Å", "energy_meV_per_magnetic_atom": -0.2}, {"order": "parallel spins", "energy_meV_per_magnetic_atom": 0}]}, "ground_state": {"method": "r²SCAN+U", "program": "dft", "energy_above_hull_meV_per_atom": 39}, "notes_on_the_results": {"notes": ["A second start reached a lower form with another magnetic state, so the kind of order isn't decided.", "By their coarse meshes of k-points, the list's energies can be several meV off.", "The lowest orders that were compared lie within 1 meV per magnetic atom of each other, so in this method the crystal would order only below about 10 K, if at all, unless other pairs of spins couple more strongly.", "Started from a learned potential's guess instead, DFT relaxes the crystal into another form, with space group C2/c and 17.89 Å³ per atom, which is 13 meV per atom lower, and which the energy above the hull doesn't count. That form is ferromagnetic, with moments of up to 0.66 μB within atomic spheres.", "The magnetic order is undecided, since the lowest states are too close to rank with confidence. One of them has a net moment of 1.0 μB per formula unit, and the values are for another. Spins are opposed in all of the Ti–Ti pairs at 4.49 Å and in none at 5.92 Å. The spins form alternating (001) layers, 3.4 Å apart.", "This is the lowest state found from ten collinear starts. The list's distances and energies, per Ti, are from rougher runs with fewer k-points, on the structure relaxed from parallel spins. With the full k-points, and relaxed only where that promised a gain, this state lies 0.5 meV per Ti below parallel spins. Relaxing this order promised next to no gain, so its structure is the one to which the parallel start relaxed. The gap depends on the order: in r²SCAN+U and on the same k-points, another state, with a net moment of 1.0 μB per formula unit, has a gap that is 0.19 eV narrower. The list leaves out further states, from −0.2 up.", "The electrons with a U may settle in several states, and this is the lowest that a search found in this cell."]}}